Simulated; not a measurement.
{"series": "Responses to fields and strains: ZrO2 with 2 X on cation sites and 2 Mo on cation sites, in a cell of 32 formula units, stress-free", "what_changes": "the element X", "about": "These values are gathered from the members' own records, and the series may have further members that aren't given here. A pair of members is compared in the methods that have both. The methods disagree on it if two put it in opposite orders, each by more than any stated margin, and it's otherwise too close to tell if one is within that margin. Signs are counted likewise. A percentage is null where the mean size is within the margin. Agreement between methods doesn't show that they're right.", "quantities": [{"quantity": "the polar phase's mean static permittivity", "methods_and_checks": ["DFT, for one domain at 0 K, from structures that the learned potential PET-MAD proposed. Each functional has its own relaxations. Against measurements, the static permittivity of stress-free cells in r²SCAN+rVV10 had errors of −31 to +145% (8 values) in HfO2 and its alloys and −11 to +27% (6 values) in ZrO2 and its alloys."], "members": [{"member": "Mg", "r²SCAN+rVV10": 27.1, "r²SCAN": 28.9, "PBEsol": 28.5, "LDA": 26.2, "HSE06": 28.0}, {"member": "Ca", "r²SCAN+rVV10": 28.2, "r²SCAN": 30.1, "PBEsol": 29.5, "LDA": 26.9, "HSE06": 29.9}, {"member": "Sr", "note": "In r²SCAN the polar cell lies 25% of the way from the pure phase to the tetragonal phase, so its piezoelectric constants can be far from an undistorted one's.", "r²SCAN+rVV10": 31.1, "r²SCAN": 55.6, "PBEsol": 31.7, "LDA": 28.7}, {"member": "Ba", "note": "No value in r²SCAN+rVV10. It relaxed to a structure nearer to the tetragonal phase."}, {"member": "Zn", "r²SCAN+rVV10": 27.8, "r²SCAN": 30.7, "PBEsol": 29.3, "LDA": 26.9, "HSE06": 29.0}], "agreement": {"margin": 0.3, "all methods": {"on_each_member's_sign": {"agree": 4, "disagree": 0}, "on_each_pair's_order": {"agree": 5, "disagree": 1}}, "r²SCAN against r²SCAN+rVV10": {"on_each_member's_sign": {"agree": 4, "disagree": 0}, "on_each_pair's_order": {"agree": 5, "disagree": 1}, "mean_difference": 7.77, "mean_absolute_difference_as_percent_of_the_mean_size": 27.2, "mean_absolute_difference_in_changes_between_members_as_percent_of_their_mean_size": 557.3}, "PBEsol against r²SCAN+rVV10": {"on_each_member's_sign": {"agree": 4, "disagree": 0}, "on_each_pair's_order": {"agree": 5, "disagree": 0, "too_close_to_tell": 1}, "mean_difference": 1.2, "mean_absolute_difference_as_percent_of_the_mean_size": 4.2, "mean_absolute_difference_in_changes_between_members_as_percent_of_their_mean_size": 22.6}, "LDA against r²SCAN+rVV10": {"on_each_member's_sign": {"agree": 4, "disagree": 0}, "on_each_pair's_order": {"agree": 5, "disagree": 0, "too_close_to_tell": 1}, "mean_difference": -1.38, "mean_absolute_difference_as_percent_of_the_mean_size": 4.8}, "HSE06 against r²SCAN+rVV10": {"on_each_member's_sign": {"agree": 3, "disagree": 0}, "on_each_pair's_order": {"agree": 3, "disagree": 0}, "mean_difference": 1.27, "mean_absolute_difference_as_percent_of_the_mean_size": 4.6, "mean_absolute_difference_in_changes_between_members_as_percent_of_their_mean_size": 72.7}}}, {"quantity": "the polar phase's e33, in C/m²", "methods_and_checks": ["DFT, for one domain at 0 K, from structures that the learned potential PET-MAD proposed. Each functional has its own relaxations. Signs are for an axis along the polarisation, as counted from the fluorite structure. This quantity wasn't checked against measurements in HfO2 or ZrO2."], "members": [{"member": "Mg", "r²SCAN+rVV10": -1.95, "r²SCAN": -2.15, "PBEsol": -1.79, "LDA": -1.9, "HSE06": -1.99}, {"member": "Ca", "r²SCAN+rVV10": -2.11, "r²SCAN": -2.3, "PBEsol": -1.89, "LDA": -1.97, "HSE06": -2.25}, {"member": "Sr", "note": "In r²SCAN the polar cell lies 25% of the way from the pure phase to the tetragonal phase, so its piezoelectric constants can be far from an undistorted one's.", "r²SCAN+rVV10": -2.82, "r²SCAN": -6.66, "PBEsol": -2.32, "LDA": -2.34}, {"member": "Ba", "note": "No value in r²SCAN+rVV10. It relaxed to a structure nearer to the tetragonal phase."}, {"member": "Zn", "r²SCAN+rVV10": -1.95, "r²SCAN": -2.51, "PBEsol": -1.77, "LDA": -1.88, "HSE06": -1.93}], "agreement": {"margin": 0.015, "all methods": {"on_each_member's_sign": {"agree": 4, "disagree": 0}, "on_each_pair's_order": {"agree": 4, "disagree": 2}}, "r²SCAN against r²SCAN+rVV10": {"on_each_member's_sign": {"agree": 4, "disagree": 0}, "on_each_pair's_order": {"agree": 4, "disagree": 1, "too_close_to_tell": 1}, "mean_difference": -1.2, "mean_absolute_difference_as_percent_of_the_mean_size": 54.2, "mean_absolute_difference_in_changes_between_members_as_percent_of_their_mean_size": 408.3}, "PBEsol against r²SCAN+rVV10": {"on_each_member's_sign": {"agree": 4, "disagree": 0}, "on_each_pair's_order": {"agree": 5, "disagree": 0, "too_close_to_tell": 1}, "mean_difference": 0.265, "mean_absolute_difference_as_percent_of_the_mean_size": 12.0, "mean_absolute_difference_in_changes_between_members_as_percent_of_their_mean_size": 38.3}, "LDA against r²SCAN+rVV10": {"on_each_member's_sign": {"agree": 4, "disagree": 0}, "on_each_pair's_order": {"agree": 5, "disagree": 0, "too_close_to_tell": 1}, "mean_difference": 0.185, "mean_absolute_difference_as_percent_of_the_mean_size": 8.4, "mean_absolute_difference_in_changes_between_members_as_percent_of_their_mean_size": 49.1}, "HSE06 against r²SCAN+rVV10": {"on_each_member's_sign": {"agree": 3, "disagree": 0}, "on_each_pair's_order": {"agree": 2, "disagree": 0, "too_close_to_tell": 1}, "mean_difference": -0.0533, "mean_absolute_difference_as_percent_of_the_mean_size": 3.3, "mean_absolute_difference_in_changes_between_members_as_percent_of_their_mean_size": 100.0}}}, {"quantity": "the polar phase's d33 with its plane clamped, in pm/V", "methods_and_checks": ["DFT, for one domain at 0 K, from structures that the learned potential PET-MAD proposed. Each functional has its own relaxations. Signs are for an axis along the polarisation, as counted from the fluorite structure. This quantity wasn't checked against measurements in HfO2 or ZrO2."], "members": [{"member": "Mg", "r²SCAN+rVV10": -5.54, "r²SCAN": -6.3, "PBEsol": -5.23, "LDA": -5.34, "HSE06": -5.6}, {"member": "Ca", "note": "Its own record lists a doubt. The polar phase's softest strain has a modulus of 74 GPa in r²SCAN+rVV10, 61 GPa in r²SCAN, 71 GPa in PBEsol, 79 GPa in LDA and 47 GPa in HSE06, so the constants d that involve it are uncertain.", "r²SCAN+rVV10": -6.19, "r²SCAN": -6.85, "PBEsol": -5.7, "LDA": -5.73, "HSE06": -6.48}, {"member": "Sr", "note": "In r²SCAN the polar cell lies 25% of the way from the pure phase to the tetragonal phase, so its piezoelectric constants can be far from an undistorted one's. The polar phase's softest strain has a modulus of 64 GPa in r²SCAN+rVV10, 37 GPa in r²SCAN, 62 GPa in PBEsol and 72 GPa in LDA, so the constants d that involve it are uncertain.", "r²SCAN+rVV10": -8.73, "r²SCAN": -26.92, "PBEsol": -7.27, "LDA": -7.15}, {"member": "Ba", "note": "No value in r²SCAN+rVV10. It relaxed to a structure nearer to the tetragonal phase."}, {"member": "Zn", "r²SCAN+rVV10": -5.61, "r²SCAN": -8.01, "PBEsol": -5.23, "LDA": -5.3, "HSE06": -5.43}], "agreement": {"margin": 0.05, "all methods": {"on_each_member's_sign": {"agree": 4, "disagree": 0}, "on_each_pair's_order": {"agree": 4, "disagree": 2}}, "r²SCAN against r²SCAN+rVV10": {"on_each_member's_sign": {"agree": 4, "disagree": 0}, "on_each_pair's_order": {"agree": 5, "disagree": 1}, "mean_difference": -5.5, "mean_absolute_difference_as_percent_of_the_mean_size": 84.4, "mean_absolute_difference_in_changes_between_members_as_percent_of_their_mean_size": 534.3}, "PBEsol against r²SCAN+rVV10": {"on_each_member's_sign": {"agree": 4, "disagree": 0}, "on_each_pair's_order": {"agree": 5, "disagree": 0, "too_close_to_tell": 1}, "mean_difference": 0.66, "mean_absolute_difference_as_percent_of_the_mean_size": 10.1, "mean_absolute_difference_in_changes_between_members_as_percent_of_their_mean_size": 35.1}, "LDA against r²SCAN+rVV10": {"on_each_member's_sign": {"agree": 4, "disagree": 0}, "on_each_pair's_order": {"agree": 5, "disagree": 0, "too_close_to_tell": 1}, "mean_difference": 0.638, "mean_absolute_difference_as_percent_of_the_mean_size": 9.8, "mean_absolute_difference_in_changes_between_members_as_percent_of_their_mean_size": 42.3}, "HSE06 against r²SCAN+rVV10": {"on_each_member's_sign": {"agree": 3, "disagree": 0}, "on_each_pair's_order": {"agree": 2, "disagree": 1}, "mean_difference": -0.0567, "mean_absolute_difference_as_percent_of_the_mean_size": 3.1, "mean_absolute_difference_in_changes_between_members_as_percent_of_their_mean_size": 72.3}}}, {"quantity": "the tetragonal phase's mean static permittivity", "methods_and_checks": ["DFT, for one domain at 0 K, from structures that the learned potential PET-MAD proposed. Each functional has its own relaxations. Against measurements, the static permittivity of stress-free cells in r²SCAN+rVV10 had errors of −31 to +145% (8 values) in HfO2 and its alloys and −11 to +27% (6 values) in ZrO2 and its alloys."], "members": [{"member": "Mg", "note": "In every method the tetragonal cell has distorted with the cell's own period, and only 61 to 75% of the Hf and Zr that could have eight bonds keep them. That can halve its permittivity. In r²SCAN+rVV10 the tetragonal cell would deform if it were wholly free, so its permittivity is only that of a held cell. The other methods weren't tested for that.", "PBEsol": 42.1, "HSE06": 38.8}, {"member": "Ca", "note": "In r²SCAN, PBEsol and HSE06 the tetragonal cell has distorted with the cell's own period, and only 71 to 79% of the Hf and Zr that could have eight bonds keep them. That can halve its permittivity. The other methods are in a less distorted form.", "r²SCAN+rVV10": 37.1, "r²SCAN": 38.4, "PBEsol": 39.9, "LDA": 38.8, "HSE06": 36.4}, {"member": "Sr", "r²SCAN+rVV10": 36.8, "r²SCAN": 38.9, "LDA": 39.1, "HSE06": 38.8}, {"member": "Ba", "note": "In r²SCAN+rVV10, r²SCAN, PBEsol and HSE06 the tetragonal cell has distorted with the cell's own period, and only 61 to 75% of the Hf and Zr that could have eight bonds keep them. That can halve its permittivity.", "r²SCAN+rVV10": 41.7, "r²SCAN": 41.6, "PBEsol": 47.3, "LDA": 42.9, "HSE06": 38.8}, {"member": "Zn", "note": "In every method the tetragonal cell has distorted with the cell's own period, and only 57 to 68% of the Hf and Zr that could have eight bonds keep them. That can halve its permittivity. In r²SCAN+rVV10 the tetragonal cell would deform if it were wholly free, so its permittivity is only that of a held cell. The other methods weren't tested for that.", "LDA": 38.8, "HSE06": 36.4}]}, {"quantity": "the monoclinic phase's mean static permittivity", "methods_and_checks": ["DFT, for one domain at 0 K, from structures that the learned potential PET-MAD proposed. Each functional has its own relaxations. Against measurements, the static permittivity of stress-free cells in r²SCAN+rVV10 had errors of −31 to +145% (8 values) in HfO2 and its alloys and −11 to +27% (6 values) in ZrO2 and its alloys."], "members": [{"member": "Mg", "r²SCAN+rVV10": 21.5, "r²SCAN": 22.0, "PBEsol": 22.5, "LDA": 21.1, "HSE06": 21.4}, {"member": "Ca", "r²SCAN+rVV10": 21.6, "r²SCAN": 22.2, "PBEsol": 22.6, "LDA": 21.1, "HSE06": 21.7}, {"member": "Sr", "r²SCAN+rVV10": 22.4, "r²SCAN": 23.5, "PBEsol": 23.5, "LDA": 21.7, "HSE06": 22.6}, {"member": "Ba", "note": "In r²SCAN+rVV10, r²SCAN and HSE06 the monoclinic cell lies 25 to 30% of the way from the pure phase to the tetragonal phase, so its permittivity can be far from an undistorted one's.", "r²SCAN+rVV10": 24.6, "r²SCAN": 24.9, "PBEsol": 25.7, "LDA": 24.9, "HSE06": 24.0}, {"member": "Zn", "r²SCAN+rVV10": 21.9, "r²SCAN": 22.4, "PBEsol": 23.0, "LDA": 21.5, "HSE06": 22.0}], "agreement": {"margin": 0.2, "all methods": {"on_each_member's_sign": {"agree": 5, "disagree": 0}, "on_each_pair's_order": {"agree": 7, "disagree": 0, "too_close_to_tell": 3}}, "r²SCAN against r²SCAN+rVV10": {"on_each_member's_sign": {"agree": 5, "disagree": 0}, "on_each_pair's_order": {"agree": 8, "disagree": 0, "too_close_to_tell": 2}, "mean_difference": 0.6, "mean_absolute_difference_as_percent_of_the_mean_size": 2.7, "mean_absolute_difference_in_changes_between_members_as_percent_of_their_mean_size": 24.3}, "PBEsol against r²SCAN+rVV10": {"on_each_member's_sign": {"agree": 5, "disagree": 0}, "on_each_pair's_order": {"agree": 9, "disagree": 0, "too_close_to_tell": 1}, "mean_difference": 1.06, "mean_absolute_difference_as_percent_of_the_mean_size": 4.7, "mean_absolute_difference_in_changes_between_members_as_percent_of_their_mean_size": 4.3}, "LDA against r²SCAN+rVV10": {"on_each_member's_sign": {"agree": 5, "disagree": 0}, "on_each_pair's_order": {"agree": 8, "disagree": 0, "too_close_to_tell": 2}, "mean_difference": -0.34, "mean_absolute_difference_as_percent_of_the_mean_size": 2.1, "mean_absolute_difference_in_changes_between_members_as_percent_of_their_mean_size": 30.0}, "HSE06 against r²SCAN+rVV10": {"on_each_member's_sign": {"agree": 5, "disagree": 0}, "on_each_pair's_order": {"agree": 9, "disagree": 0, "too_close_to_tell": 1}, "mean_difference": -0.06, "mean_absolute_difference_as_percent_of_the_mean_size": 1.0, "mean_absolute_difference_in_changes_between_members_as_percent_of_their_mean_size": 25.7}}}]}